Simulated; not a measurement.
{"formula": "Ti5Nb", "space_group": "Cmmm", "property": "magnetic ground state among collinear orders", "method": {"name": "r²SCAN", "program": "dft", "known_error": "On metals with no moment on V to Ni or in an f shell in our tests, it told rightly whether a magnet has a net moment or is an antiferromagnet in 4 of 7, gave moments to 7 of 18 that have no magnetic order, and made weak magnets' moments several times too large. Its competing phases and elements may have used any of our builds. Put on one zero, their energies agreed within 0.13 meV per atom in nine of ten, but about one magnetic run in fifty ended in another state."}, "notes": ["The moments are spins alone, and a site's is that within a sphere whose radius is about 0.4 of its atom's shortest bond.", "A label such as Ti1 counts that element's sites, in the structure's order."], "caution": "Some of these results are doubtful; see the notes after them.", "structure": {"cell": {"a": 4.631, "b": 13.7, "c": 3.349}, "sites": [["Ti", "2a", 0, 0, 0], ["Ti", "4i", 0, 0.3371, 0], ["Ti", "4j", 0, 0.169, 0.5], ["Nb", "2c", 0.5, 0, 0.5]], "relaxed_in": "r²SCAN", "starting_structure": "a calculated one from the Alexandria database"}, "values": {"magnetic_order": "antiferromagnetic", "kind_of_order_is_decided_in_this_method": true, "net_moment_μB_per_formula_unit": 0.0, "site_moments_μB": {"Ti1": [0.96, -0.96], "Ti2": [0.98, -0.98], "Ti3": [0.79, -0.79], "Nb": [0.32, -0.32]}, "list_of_orders": [{"order": "the ground state's order (spins opposed in half of the Nb–Ti2 pairs at 2.68 Å, half of the Ti2–Ti3 pairs at 2.87 Å, all of the Ti3–Ti3 pairs at 3.16 Å, all of the Ti1–Ti2 pairs at 3.18 Å and all of the Nb–Nb pairs at 3.24 Å)", "energy_meV_per_magnetic_atom": -38}, {"order": "spins opposed in all of the Ti1–Ti2 pairs at 3.18 Å (1.0 μB on only 3/5 of the Ti and no moment on Nb)", "energy_meV_per_magnetic_atom": -35}, {"order": "spins opposed in all of the Ti3–Ti3 pairs at 3.16 Å and all of the Nb–Nb pairs at 3.24 Å (1.0 μB on only 2/5 of the Ti and 0.4 μB on Nb)", "energy_meV_per_magnetic_atom": -19.7}, {"order": "parallel spins (0.2 to 0.6 μB on Ti and no moment on Nb)", "energy_meV_per_magnetic_atom": 0}]}, "ground_state": {"method": "r²SCAN", "program": "dft", "energy_above_hull_meV_per_atom": 70}, "notes_on_the_results": {"notes": ["By their coarse meshes of k-points, the list's energies can be several meV off.", "Spins are opposed in half of the Ti2–Ti3 pairs at 2.86 Å and in half of the Ti1–Ti3 pairs at 2.86 Å. Only some starts reach its moments, and DFT often gives such a metal moments that the real one lacks, so this one's may not be real.", "This is the lowest state found from 18 collinear starts. The list's distances and energies, per Ti, are from rougher runs with fewer k-points, on one structure from earlier in the search, far from the final one. With the two compared states relaxed and with the full k-points, this state lies 29 meV per Ti below parallel spins. The list leaves out further states, from −14.4 up.", "Parallel spins gain 17.2 meV per Ti over the state without moments, to which they first led, when they are relaxed from the opposed order's symmetrised structure and larger moments. That shifts atoms by up to 0.16 Å, and the gain includes any tilts or other moves that come with it. The comparison of the orders is with that state.", "In its magnetic order, a distortion shifts atoms by up to 0.02 Å, which is averaged out in the structure that is given."]}}